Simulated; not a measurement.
{"formula": "V3Ir", "space_group": "Pm-3n", "property": "relaxed structure and ground state", "method": {"name": "r²SCANh", "program": "dft", "in_general": "The crystal is relaxed with density functional theory in a plane-wave PAW code, using r²SCANh, a hybrid of r²SCAN with a tenth of exact exchange, with spin. DFT starts from a learned potential's guess (PET-MAD or PET-OMat) where that lies near the starting structure, and from the starting structure too where the guess goes far. A few collinear magnetic orders are tried wherever a moment survives, and the relaxation keeps the starting symmetry unless such an order lowers it. All this is at 0 K, for perfectly ordered crystals, without zero-point energy, spin–orbit coupling, a Hubbard U or long-range dispersion forces. Here r²SCAN relaxes each crystal first and searches its magnetic orders. r²SCANh then relaxes it again on a coarser k-mesh, and its energy is corrected to the usual mesh by the change that r²SCAN shows between the two. That leaves an error of about 2 meV per atom in an insulator, and up to 20 in a metal. Where both functionals give a crystal no moments and a gap of over 0.15 eV, and r²SCAN shows that the coarser mesh displaces its structure, that is corrected in the same way."}, "notes": ["r²SCANh began from r²SCAN's result, and ran on a coarser k-mesh. Its energy is corrected to the usual mesh by the change that r²SCAN shows between the two, which in a metal leaves it uncertain by 5 to 20 meV per atom."], "values": {"volume_Å3_per_atom": 13.31, "density_g_per_cm3": 10.76, "band_gap_eV": 0.0, "magnetic_order": "none"}, "structure": {"cell": {"a": 4.74}, "sites": [["V", "6c", 0.25, 0, 0.5], ["Ir", "2a", 0, 0, 0]], "relaxed_in": "r²SCANh", "starting_structure": "a measured one from the Crystallography Open Database", "before_relaxation": {"space_group": "Pm-3n", "cell": {"a": 4.786}, "sites": [["V", "6c", 0.25, 0, 0.5], ["Ir", "2a", 0, 0, 0]]}}, "measured": ["Measured at an unlisted temperature: a = 4.786 Å (Giessen et al., Journal of the Less-Common Metals 13, 62, 1967; COD 1523683). The relaxed volume is 2.9% smaller."], "notes_on_the_results": {"notes": ["Relaxed V₃Ir: space group Pm-3n, 8 atoms in the primitive cell, 13.31 Å³ per atom, 10.76 g/cm³", "Neighbours: V has 10 V (2 at 2.37 and 8 at 2.90 Å) and 4 Ir at 2.65 Å. Ir has 12 V at 2.65 Å [icosahedron].", "Formation energy: −0.626 eV per atom, from bcc V (space group Im-3m) and fcc Ir (space group Fm-3m).", "Magnetism: no moments. No lower state with moments came from a search in r²SCAN, or from a start with high spins in r²SCANh.", "r²SCAN had relaxed the crystal to 13.45 Å³ per atom.", "Band gap (r²SCANh): none, so it is a metal."]}, "run_times": {"this_calculation": ["r²SCAN single point, 10 runs (8 atoms): from 2 s (432 k-points, light settings) to 50 s (500 k-points, spin-polarised, light settings) on 4 vCPUs, summing to 2.3 min.", "r²SCAN single point, 3 runs (16 atoms, spin-polarised, light settings): from 27 s (6×6×6 k-mesh) to 75 s (250 k-points) on 16 vCPUs, summing to 2.3 min.", "r²SCAN relaxation (8 atoms, 500 k-points, 4 steps): 24 s on 4 vCPUs (AMD EPYC).", "r²SCANh single point, 3 runs (8 atoms, 108 k-points): from 11 s to 51 s (spin-polarised) on 16 vCPUs (AMD EPYC), summing to 97 s.", "r²SCANh relaxation (8 atoms, 108 k-points, 4 steps): 38 s on 16 vCPUs (AMD EPYC).", "Together these used 83 vCPU-minutes."]}}